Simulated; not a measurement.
{"formula": "ErPdGa2", "space_group": "Cmcm", "property": "plasma frequency and Fermi velocity", "method": {"name": "r²SCAN", "program": "Our DFT code and BoltzTraP2 26.3.1", "known_error": "In our tests on 28 metals, its plasma frequencies missed the measured ones by 13% in the median and were mostly too high, most of all in the magnets Fe and FeSn, at 1.7 and 2.6 times the measured."}, "notes": ["BoltzTraP2 interpolated the bands from 630 irreducible k-points. The sums over the Fermi surface are at 300 K, without spin–orbit coupling. The plasma frequency is Drude's, unscreened. All electrons are taken to have one mean free path λ, which isn't calculated. Correlations that make electrons heavier are left out.", "The remaining notes are on the crystal's structure and ground state.", "Er is calculated as trivalent, with its 4f electrons held in the core, so their moment and levels are left out. Its PAW file is pslibrary's, regenerated with an added f projector that was set by agreement with VASP."], "structure": {"cell": {"a": 4.378, "b": 10.006, "c": 6.543}, "sites": [["Er", "4c", 0, 0.0884, 0.25], ["Pd", "4c", 0, 0.7992, 0.25], ["Ga", "8f", 0, 0.3729, 0.0537]], "relaxed_in": "r²SCAN", "starting_structure": "a calculated one from the Materials Project"}, "values": {"plasma_frequency_eV": 4.58, "rms_fermi_velocity_1e5_m_per_s": 6.38, "resistivity_times_mean_free_path_1e-16_ohm_m2": 15.6, "lowest_plasma_frequency_eV": 4.47, "highest_plasma_frequency_eV": 4.74, "resistivity_times_mean_free_path_along_best_axis_1e-16_ohm_m2": 13.8, "resistivity_times_mean_free_path_along_worst_axis_1e-16_ohm_m2": 17.0}, "ground_state": {"method": "r²SCAN", "program": "our DFT code", "energy_above_hull_meV_per_atom": 0, "magnetic_order_without_4f_moments": "none"}, "notes_on_the_results": {"notes": ["The plasma frequency is 4.74 eV along a, 4.52 along c and 4.47 along b, with a root mean square of 4.58. On their own k-mesh, these sums have 0.35 states per eV and atom at the Fermi level.", "The resistivity times λ is 13.8 × 10⁻¹⁶ Ω m² along a, 16.4 along c and 17.0 along b, with a harmonic mean of 15.6."]}, "run_times": {"this_property": ["Our DFT code, r²SCAN single point with band energies (8 atoms, 288 k-points, bands at 108 k-points): 17 s on 4 vCPUs (AMD EPYC).", "Our DFT code, r²SCAN single point with band energies, 4 runs (8 atoms, 288 k-points): from 8 s (bands at 240 k-points) to 12 s (bands at 320 k-points) on 16 vCPUs (AMD EPYC), summing to 41 s.", "BoltzTraP2, band interpolation and Boltzmann transport, 3 runs (8 atoms, 6 bands): from 5 s (108 irreducible k-points) to 11 s (630 irreducible k-points) on 4 vCPUs (AMD EPYC), summing to 23 s.", "Together these used 14 vCPU-minutes."]}}